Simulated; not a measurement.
{"formula": "AlSb", "crystal": "AlSb", "space_group": "F-43m", "property": "how much a point defect lowers the lattice thermal conductivity", "of": {"defect": "C on Al's site", "site": "4a (0, 0, 0)", "charge": -1, "unpaired_electrons": 0, "guest's_distance_from_that_site_in_r²SCAN_Å": 0.0, "masses_amu": {"C": 12.0, "Al": 27.0}, "1e20_per_cm3_as_percent_of_the_atoms": 0.3}, "series": ["Defects on Al's site in AlSb, at a charge of −1, as scatterers of heat", "C on Al's site in AlSb, at each charge, as a scatterer of heat", "C on Al's site in different crystals, at a charge of −1, as a scatterer of heat"], "method": {"programs": "VASP 6.6.1 for the forces, phono3py 4.13 for three-phonon scattering and the Boltzmann equation, FourPhonon 1.3 for four-phonon scattering, and our own scripts for the sum over the three lowest branches, isotope scattering (by Tamura's formula), relaxations, force constants and T-matrix", "steps": ["The defect's spin and starting structure were taken from a separate search of ours in VASP, among several structures. By that search's energies in r²SCAN+rVV10, set against HSE06's band edges, this is its stable charge for Fermi levels from 1.11 to 1.76 eV above the valence-band top, in a gap of 1.76 eV.", "It was relaxed in r²SCAN in supercells of 64 and 216 sites, and from r²SCAN's structure in HSE06 and in PBEsol in 64, each at that method's own lattice constants, in a uniform background charge. Since one k-point can distort a defect in the small supercell, r²SCAN relaxed it there with 4 symmetric ones, and the force that one alone then leaves was taken out of the other two methods' relaxations. Its distances and stretching constants are given for the large supercell in r²SCAN, and for the small one in the other two.", "In each of those, force constants were calculated for the guest and its first neighbours, and for any far-moved or spin-bearing atoms and their neighbours, by moves of ±0.02 Å, with symmetry used for equivalent atoms. In r²SCAN's small supercell that was done for the nearest 17 atoms, out to about the second neighbours, and every method takes the outer ones' part from there. HSE06 and PBEsol take the change from the small supercell to the large one from r²SCAN. Further out, to about 12 Å, the change in the force constants comes from the defect's strain and the pure crystal's third-order constants.", "Each phonon's rate of scattering is the T-matrix's, which holds to all orders for one defect in an endless crystal (after Mingo and others, 2010). It's averaged over the defect's orientations, multiplied by the concentration, and added to the phonon's other rates. A rate that is given for a frequency is a weighted mean over the phonons within about 12% of it, each scaled to it as the fourth power (or within about 20% and as the square, for the pure crystal's). So near a sharp resonance it can be far from the rate at that very frequency. Mass and bonds interfere, so their separate parts don't add up to the whole. A resonance here is a frequency at which one scattering channel's phase shift rises through an odd multiple of π/2, where that channel scatters as strongly as it can. It may be sharp or very broad, and is counted only if the shift goes on by at least 0.1π before it falls back. The shifts are found with the crystal's spectrum smoothed over about 0.2% of its highest frequency, so a resonance that needs a sharper feature of that spectrum, such as a flat band's edge, isn't counted. In 200 tests on coarser grids of frequencies and wavevectors, 96% gave the same result within 3%. In the others the lowest resonance moved by up to 60%, or was found on only one grid.", "The pure crystal was relaxed in each method, at 0 K and with no thermal expansion. HSE06's was relaxed in r²SCAN with the hybrid's change in the forces and stress added, as found in a supercell of 64 atoms.", "Its harmonic force constants come from moving each atom by ±0.02 Å, in r²SCAN in a supercell of 216 atoms. HSE06's and PBEsol's are those, plus the method's own difference from r²SCAN in 64 atoms. Each supercell has one k-point, away from Γ, and a cutoff of 420 eV. The dipoles' long-range part has VASP's Born charges in PBEsol, and the electronic permittivity in r²SCAN from our DFT code. It's multiplied by 1.05 in HSE06 and 0.91 in PBEsol, as fitted to their distant force constants.", "Its third- and fourth-order constants were fitted to the forces in small, randomly shaken supercells, in r²SCAN and in PBEsol. HSE06 has no fit of its own. It takes r²SCAN's, with the third order multiplied by 1.04, the ratio of the two methods' cubic forces in one shaken supercell.", "The conductivity is the lattice's alone, with three-phonon, four-phonon and natural isotope scattering, and is a mean over directions unless one is named. Relaxation times were summed over a mesh of 29,791 wavevectors, except in the three lowest branches, which our own script summed over 6,000 distinct ones that crowd towards Γ. There the three- and four-phonon rates are interpolated, with the three-phonon ones near Γ calculated on meshes two and four times as fine. For longer waves than were calculated, both are taken to fall as the square of the frequency. What the full solution of the Boltzmann equation adds to the relaxation times' result was taken from a mesh of 9,261 wavevectors, and the tunnelling between branches was added."], "known_error": "This method missed our pass mark against measurements at 300 K. For 11 impurities that give few free carriers, r²SCAN's added thermal resistivity is typically off by a factor of 1.6, either way, where the mark was 1.5. The worst three are off by 2.5 to 3, and the conductivity itself typically by 22%. Of 21 pairs of their samples that differ clearly, 15 are in the right order. A twelfth impurity gave no result. It's much worse for dopants that give free carriers. For five in Si, 3C-SiC and GaN, the measured added resistivity is typically four times r²SCAN's, and can be far more, probably because the carriers' own scattering is left out. So these values aren't those of a crystal with that many free carriers. The change in the force constants is cut off beyond the nearest atoms, in every method alike. Against r²SCAN's own forces for a frozen sound wave, on ten dopants, that put the bonds' part of the scattering off by about 10% in the middle of the acoustic band, and by a typical factor of 1.5 (2.7 at worst) at the lowest frequencies tested, either way. Against published calculations of 12 defects, r²SCAN's added resistivity is within 40% for nine. For three shallow dopants it's about two to four times smaller than theirs, which we haven't explained."}, "results": {"r²SCAN": {"mean_conductivity_at_300_K_without_free_carriers_W_per_m_K": {"pure": 62.6, "1e17 per cm³": 62.5, "1e18 per cm³": 61.8, "1e19 per cm³": 55.8, "1e20 per cm³": 31.6, "1e21 per cm³": 10.2}, "defects_per_cm3_that_lower_it_by": {"a tenth": 9.1e+18, "half": 1e+20}, "with_1e20_defects_per_cm3": {"fall_at_300_K_percent": 49, "added_thermal_resistivity_at_300_K_m_K_per_kW": 16, "conductivity_at_300_K_with_part_of_the_scattering_W_per_m_K": {"the change of mass alone": 59.4, "the change of the bonds alone": 31.9}, "other_conductivities_W_per_m_K": {"at 200 K": {"pure": 104, "with_defects": 42.1}, "at 400 K": {"pure": 42.9, "with_defects": 25.3}, "at 600 K": {"pure": 25.1, "with_defects": 17.7}, "with boundaries that limit free paths to 20 nm, at 300 K": {"pure": 6.33, "with_defects": 5.09}, "with boundaries that limit free paths to 100 nm, at 300 K": {"pure": 17.9, "with_defects": 11.6}, "with boundaries that limit free paths to 1000 nm, at 300 K": {"pure": 42.6, "with_defects": 21.5}}, "below_which_half_of_the_heat_is_carried_by_relaxation_times_at_300_K": {"frequency_THz": {"pure": 1.9}, "free_path_nm": {"pure": 350}}, "mean_scattering_rates_of_phonons_at_300_K_per_ns": {"0.5 THz": {"by_the_defects": 0.09, "by_their_mass_alone": 0.001, "by_their_bonds_alone": 0.089, "in_the_pure_crystal": 1.5}, "1 THz": {"by_the_defects": 1.8, "by_their_mass_alone": 0.019, "by_their_bonds_alone": 1.8, "in_the_pure_crystal": 2.8}, "1.5 THz": {"by_the_defects": 16, "by_their_mass_alone": 0.18, "by_their_bonds_alone": 16, "in_the_pure_crystal": 8.6}, "2 THz": {"by_the_defects": 27, "by_their_mass_alone": 0.98, "by_their_bonds_alone": 26, "in_the_pure_crystal": 19}, "3 THz": {"by_the_defects": 17, "by_their_mass_alone": 1.6, "by_their_bonds_alone": 18, "in_the_pure_crystal": 14}}}, "lowest_resonance": "none up to 3.7 THz, below which over 90% of the pure crystal's heat is carried", "the_guest's_neighbours": [{"to": "4 Sb", "distance_Å": 2.39, "stretching_constant_eV_per_Å2": 3.4}], "Al's_neighbours_in_the_pure_crystal": [{"to": "4 Sb", "distance_Å": 2.68, "stretching_constant_eV_per_Å2": 5.0}], "principal_stiffnesses_against_moving_that_atom_alone_eV_per_Å2": {"C": [7.8, 7.8, 7.8], "Al in the pure crystal": [8.2, 8.2, 8.2]}}, "PBEsol": {"mean_conductivity_at_300_K_without_free_carriers_W_per_m_K": {"pure": 40.7, "1e17 per cm³": 40.7, "1e18 per cm³": 40.4, "1e19 per cm³": 37.9, "1e20 per cm³": 25.6, "1e21 per cm³": 9.71}, "defects_per_cm3_that_lower_it_by": {"a tenth": 1.6e+19, "half": 1.9e+20}, "with_1e20_defects_per_cm3": {"fall_at_300_K_percent": 37, "added_thermal_resistivity_at_300_K_m_K_per_kW": 14, "conductivity_at_300_K_with_part_of_the_scattering_W_per_m_K": {"the change of mass alone": 39.6, "the change of the bonds alone": 25.9}, "other_conductivities_W_per_m_K": {"at 200 K": {"pure": 68.7, "with_defects": 36.0}, "at 400 K": {"pure": 28.0, "with_defects": 19.7}, "at 600 K": {"pure": 16.6, "with_defects": 13.3}, "with boundaries that limit free paths to 20 nm, at 300 K": {"pure": 5.02, "with_defects": 4.21}, "with boundaries that limit free paths to 100 nm, at 300 K": {"pure": 12.2, "with_defects": 8.94}, "with boundaries that limit free paths to 1000 nm, at 300 K": {"pure": 25.9, "with_defects": 16.6}}, "below_which_half_of_the_heat_is_carried_by_relaxation_times_at_300_K": {"frequency_THz": {"pure": 1.3}, "free_path_nm": {"pure": 400}}, "mean_scattering_rates_of_phonons_at_300_K_per_ns": {"0.5 THz": {"by_the_defects": 0.11, "by_their_mass_alone": 0.0013, "by_their_bonds_alone": 0.11, "in_the_pure_crystal": 1.7}, "1 THz": {"by_the_defects": 2.5, "by_their_mass_alone": 0.026, "by_their_bonds_alone": 2.5, "in_the_pure_crystal": 3.1}, "1.5 THz": {"by_their_mass_alone": 0.35, "in_the_pure_crystal": 17}, "2 THz": {"by_the_defects": 40, "by_their_mass_alone": 1.5, "by_their_bonds_alone": 37, "in_the_pure_crystal": 35}, "3 THz": {"by_the_defects": 8.0, "by_their_mass_alone": 0.8, "by_their_bonds_alone": 8.1, "in_the_pure_crystal": 35}}}, "lowest_resonance": "none up to 3.3 THz, below which over 90% of the pure crystal's heat is carried", "the_guest's_neighbours": [{"to": "4 Sb", "distance_Å": 2.36, "stretching_constant_eV_per_Å2": 3.7}], "Al's_neighbours_in_the_pure_crystal": [{"to": "4 Sb", "distance_Å": 2.67, "stretching_constant_eV_per_Å2": 5.0}], "principal_stiffnesses_against_moving_that_atom_alone_eV_per_Å2": {"C": [8.2, 8.2, 8.2], "Al in the pure crystal": [7.9, 7.9, 7.9]}}}, "structure": {"host": {"cell_in_Å": {"r²SCAN": {"a": 6.184}, "PBEsol": {"a": 6.169}}, "sites_in_r²SCAN": [["Al", "4a", 0.0, 0.0, 0.0], ["Sb", "4c", 0.25, 0.25, 0.25]], "starting_structure": "a measured one from the Crystallography Open Database"}, "the_guest's_place_in_r²SCAN_as_fractions_of_the_cell": [0.0, 0.0, 0.0], "nearby_atoms_in_r²SCAN_in_Å_from_the_guest_with_x_along_a_and_y_in_the_plane_of_a_and_b": [["C", 0.0, 0.0, 0.0], ["Sb", 1.38, 1.38, 1.38], ["Sb", -1.38, -1.38, 1.38], ["Sb", -1.38, 1.38, -1.38], ["Sb", 1.38, -1.38, -1.38], ["Al", 3.02, 3.02, 0.02], ["Al", -3.02, -3.02, 0.02], ["Al", -3.02, 0.02, -3.02], ["Al", -0.02, 3.02, -3.02], ["Al", 3.02, 0.02, 3.02], ["Al", -0.02, -3.02, 3.02], ["Al", 3.02, -3.02, -0.02], ["Al", 0.02, -3.02, -3.02], ["Al", 3.02, -0.02, -3.02], ["Al", -3.02, 3.02, -0.02], ["Al", -3.02, -0.02, 3.02], ["Al", 0.02, 3.02, 3.02]]}, "notes": {"on all the methods": ["These values are for this defect alone, spread at random, with no clusters or precipitates. The higher concentrations may be far more than the crystal can dissolve.", "A charged defect comes with free carriers or with other defects that balance its charge, and their own scattering is left out, as is any heat that carriers conduct. For a shallow dopant, the free carriers can scatter more than the dopant does.", "The charge's pull on the ions is included only within the supercell. In 16 tests in r²SCAN, carrying it on to 11 Å by Coulomb's law typically raised the added resistivity by about 10% (from −4 to +21%), so it's probably a little low here, unless other charges screen that pull. The rates at the lowest frequencies typically rose by half, and at most nearly threefold, while some others fell. In 56 more tests it moved the lowest resonance by over 10% in about a tenth, and at most by a factor of two.", "In r²SCAN the defect has less symmetry in the small supercell than in the large one. So where HSE06 and PBEsol split neighbours or stiffnesses that are alike in r²SCAN, that's probably their small supercell's doing.", "Spin–orbit coupling is left out.", "In r²SCAN, the added resistivity at 1e20 per cm³ changes by 0.78% without the finest mesh of wavevectors, by relaxation times, and by 2.6% if the second neighbours' own force constants come from the strain alone.", "In the small supercell, one k-point leaves a force of up to 0.27 eV/Å in r²SCAN on the structure that was relaxed with several. So the defect feels its periodic images strongly there, and the other methods' differences from r²SCAN are less sure.", "The pure crystal's own force constants and scattering rates were calculated once beforehand, in 218 core-hours, which the runs below leave out.", "VASP prints its BRMIX warning once in a charged cell's first, rough run, since that starts from neutral atoms' density. That one is harmless."], "on r²SCAN": ["Left free, it lost some of the symmetry of r²SCAN's structure in the small supercell, but gained only 6 meV by that. The single k-point lacks that symmetry too and is the likely cause, so it was relaxed again with the symmetry held, and that is the structure used."], "on PBEsol": ["Left free, it lost some of the symmetry of r²SCAN's structure in the small supercell, but gained only 2 meV by that. The single k-point lacks that symmetry too and is the likely cause, so it was relaxed again with the symmetry held, and that is the structure used."]}, "run_times": ["r²SCAN relaxation in VASP, 10 runs (64 to 216 atoms): 179 to 2,169 s each on 32 vCPUs (AMD EPYC, Intel Xeon).", "r²SCAN relaxation in VASP (64 atoms): 82 s on 16 vCPUs (Intel Xeon).", "r²SCAN force constants in VASP (64 atoms): 813 s on 16 vCPUs (AMD EPYC).", "the change in the force constants, and the supercell's stability, 4 runs: 1 to 2 s each on 4 vCPUs (AMD EPYC, Intel Xeon).", "r²SCAN force constants in VASP, 2 runs (216 atoms): 1,840 to 1,887 s each on 32 vCPUs (AMD EPYC).", "the T-matrix, and the Boltzmann equation in phono3py, 3 runs: 263 to 288 s each on 16 vCPUs (Intel Xeon).", "the scattering's phase shifts, for any resonances, 3 runs: 71 to 82 s each on 16 vCPUs (AMD EPYC).", "HSE06 relaxation in VASP (64 atoms): 446 s on 16 vCPUs (AMD EPYC).", "HSE06 force constants in VASP (64 atoms): 1,313 s on 16 vCPUs (Intel Xeon).", "PBEsol relaxation in VASP, 2 runs (64 atoms): 140 to 254 s each on 16 vCPUs (AMD EPYC).", "PBEsol force constants in VASP (64 atoms): 172 s on 16 vCPUs (Intel Xeon)."]}